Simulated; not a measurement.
{"formula": "LaRuSbO6", "space_group": "P312", "property": "relaxed structure and formation energy", "method": {"name": "r²SCAN", "program": "dft", "known_error": "On oxides and halides in our tests, it missed measured formation enthalpies by 0.07 eV per atom and volumes by 1% on average. Its competing phases and elements may have used any of our builds. Put on one zero, their energies agreed within 0.13 meV per atom in nine of ten, but about one magnetic run in fifty ended in another state."}, "notes": ["The values with spin–orbit coupling rest on a further run, with no atom moved and the spins started along c. All the others leave it out.", "The hull is built from a list of measured and predicted phases of these elements, in the same method. Most of those were relaxed by a learned potential and then loosely by DFT, which in a few left the potential's cell as it was.", "In our tests the cohesive energies of 22 transition metals missed by 0.4 eV per atom on average, and a compound carries its elements' errors in proportion.", "Our list of phases has no other structure of this formula, so none was compared.", "Its gap is called direct or indirect in the zone of the magnetic cell, which is twice as large as the crystal's primitive cell and folds its bands.", "The magnetic orders were compared without spin–orbit coupling, which is strong on Ru, and can change which is lowest.", "r²SCAN can choose the wrong magnetic order, or give one to a crystal that really has none."], "caution": "Some of these results are doubtful; see the notes after them.", "structure": {"cell": {"a": 5.272, "c": 5.191}, "sites": [["La", "1a", 0, 0, 0], ["Ru", "1d", "1/3", "2/3", 0.5], ["Sb", "1f", "2/3", "1/3", 0.5], ["O", "6l", -0.0004, 0.3677, 0.2895]], "relaxed_in": "r²SCAN", "before_relaxation": {"source": "a calculated one, made by putting other elements into a structure from the Materials Project or the Crystallography Open Database and relaxing it with the learned potential PET-OMat", "space_group": "P312", "cell": {"a": 5.324, "c": 5.203}, "sites": [["La", "1a", 0, 0, 0], ["Ru", "1d", "1/3", "2/3", 0.5], ["Sb", "1f", "2/3", "1/3", 0.5], ["O", "6l", 0.0043, 0.3673, 0.289]]}}, "values": {"formation_energy_eV_per_atom": -2.085, "energy_above_hull_meV_per_atom": 33, "cohesive_energy_eV_per_atom": 5.4, "band_gap_eV": 0.48, "gap_is_direct": false, "least_direct_gap_eV": 0.52, "density_g_per_cm3": 6.08, "volume_Å3_per_atom": 13.88, "magnetic_order": "antiferromagnetic", "kind_of_order_is_decided_in_this_method": false, "net_moment_μB_per_formula_unit": 0.0, "formation_energy_with_spin_orbit_eV_per_atom": -2.081, "band_gap_with_spin_orbit_eV": 0.48, "dimensions_of_bonding": 3, "is_polar": false, "nearest_neighbours_Å": {"Ru–O": 2.0, "Sb–O": 2.0, "La–O": 2.45}, "neighbours": {"La": "6 O at 2.45 Å [LaO₆ octahedron, angles 86 to 94°]", "Ru": "6 O at 2.00 Å [RuO₆ octahedron, angles 81 to 94°]", "Sb": "6 O at 2.00 Å [SbO₆ octahedron, angles 81 to 94°]", "O": "1 Sb at 2.00 Å, 1 Ru at 2.00 Å (Sb–O–Ru 99°) and 1 La at 2.45 Å"}, "shortest_distances_of_other_pairs_Å": {"Ru–Sb": 3.04}, "lowest_mixture_of_other_formulas": [{"formula": "LaSbO4", "space_group": "P2_1/c", "share_of_atoms": 0.667, "formation_energy_eV_per_atom": -2.58, "structure_is_from": "the Materials Project"}, {"formula": "RuO2", "space_group": "P4_2/mnm", "share_of_atoms": 0.333, "formation_energy_eV_per_atom": -1.193, "structure_is_from": "the Materials Project"}], "energy_above_that_mixture_meV_per_atom": 33}, "notes_on_the_results": {"notes": ["A learned potential took the first steps in at least one of the crystal's relaxations, and DFT finished the one that gave this structure. The crystal may be unstable against a distortion of lower symmetry.", "Through its 6 O, La shares corners with 6 Ru and 6 Sb. Through its 6 O, Ru shares edges with 3 Sb, and corners with 6 La. Through its 6 O, Sb shares edges with 3 Ru, and corners with 6 La.", "The formation energy is relative to double hcp La, hcp Ru, rhombohedral Sb and O₂ molecules.", "The magnetic order is undecided, since the lowest states are too close to rank with confidence.", "In its magnetic order, a distortion strains the crystal by up to 1.4% and shifts atoms by up to 0.04 Å, which is averaged out in the structure that is given. Before that averaging, Ru has 6 O (2 at 1.96, 2 at 1.99 and 2 at 2.05 Å).", "Without a U, the gap in r²SCAN of a compound with moments on an open d shell can be several times too narrow.", "The search for the ground state also went on from the structure and moments of another calculation of this crystal, which had ended lower than its usual starts, and whose times aren't counted here. That calculation began from the same starting structure."]}, "run_times": {"relaxation_and_ground_state": ["r²SCAN single point, 17 runs: from 7 s (9 atoms, 5×5×5 k-mesh, light settings) to 98 s (36 atoms, 48 k-points, spin-polarised, light settings) on 4 vCPUs, summing to 8.0 min.", "r²SCAN relaxation, 7 runs (spin-polarised): from 26 s (9 atoms, 7×7×7 k-mesh, 5 steps) to 2.8 min (18 atoms, 75 k-points, 6 steps) on 4 vCPUs, summing to 11 min.", "r²SCAN single point with band energies, 4 runs (18 atoms, spin-polarised): from 60 s (144 k-points, bands at 10 k-points) to 3.1 min (144 k-points, bands at 163 k-points) on 4 vCPUs (Intel Xeon), summing to 8.2 min.", "r²SCAN+SOC single point with band energies (18 atoms, 48 k-points, bands at 14 k-points): 5.4 min on 4 vCPUs (Intel Xeon).", "Together these used 2.2 vCPU-hours."]}}